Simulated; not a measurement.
{"formula": "Ge3AsP2", "space_group": "C2/m", "property": "spin–orbit splittings at the band edges", "method": {"name": "r²SCAN with spin–orbit coupling", "program": "dft", "known_error": "In our tests on 11 semiconductors with no atom heavier than tellurium, r²SCAN's split-off energies were typically 5% under the measured ones (in Carrier and Wei, arXiv:cond-mat/0403409), while its gaps are usually too narrow, and its spin splittings have had only one test against measurement (Sakano et al., arXiv:1205.3005)."}, "notes": ["The bands, and so the gap, were made self-consistent with spin–orbit coupling, with no atom moved.", "The crystal has an inversion, which with time reversal keeps every level twofold, so no band's spins are split.", "Coordinates of k are in the reciprocal axes of the conventional cell."], "caution": "The crystal's structure or ground state is in some doubt; see the notes after the results.", "values": {"r²SCAN_gap_without_the_coupling_eV": 0.76, "r²SCAN_gap_with_the_coupling_eV": 0.76, "valence_top_at": "zone-boundary point k = (1, 0, −0.5)", "conduction_bottom_at": "near k = (0.97, 0.47, −0.49)", "valence_spin_splitting_meV": 0, "valence_spin_splitting_coefficient_α_eV_Å": 0, "conduction_spin_splitting_meV": 0, "conduction_spin_splitting_coefficient_α_eV_Å": 0}, "structure": {"cell": {"a": 15.775, "b": 3.68, "c": 9.45, "beta": 103.79}, "sites": [["Ge", "4i", 0.069, 0, 0.0923], ["Ge", "4i", 0.2524, 0, 0.7077], ["Ge", "4i", 0.3708, 0, 0.5801], ["As", "4i", 0.3407, 0, 0.958], ["P", "4i", 0.0393, 0, 0.3271], ["P", "4i", 0.3435, 0, 0.3259]], "relaxed_in": "r²SCAN+rVV10", "starting_structure": "a calculated one from the Open Quantum Materials Database"}, "ground_state": {"method": "r²SCAN+rVV10", "program": "dft", "energy_above_hull_meV_per_atom": 4, "magnetic_order": "none"}, "notes_on_the_results": {"notes": ["Without the coupling, neither edge is a threefold level that lies clear of the other bands, so no split-off energy is given.", "The remaining notes are on the crystal's structure and ground state.", "At its size, the gap in r²SCAN+rVV10 is typically 20 to 40% too narrow, by our tests, and can be under half the real one."]}, "run_times": {"this_property": ["r²SCAN single point, 2 runs (12 atoms): 9 s (36 k-points) and 19 s (150 k-points) on 4 vCPUs (AMD EPYC).", "r²SCAN single point with band energies, 2 runs (12 atoms, 108 k-points): 13 s (bands at 52 k-points) and 19 s (bands at 139 k-points) on 16 vCPUs (AMD EPYC).", "r²SCAN+SOC single point with band energies (12 atoms, 60 k-points, with a search for the band edges over many further k-points): 19 s on 16 vCPUs (AMD EPYC).", "Together these used 15 vCPU-minutes."]}}